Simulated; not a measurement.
{"property": "how strain changes a hop's barrier", "host": "C54 TiSi2", "formula": "TiSi2", "defect": "As on a site of Si paired with a vacancy of Si", "symbol": "As_Si–v_Si", "method": "Plane-wave PAW DFT, in a supercell of 96 sites with 4×4×4 k-points, Methfessel–Paxton smearing of 0.2 eV and the defect's own symmetry, at 0 K and without vibrations, dispersion or spin–orbit coupling. The starts are the lowest form and the highest saddle of the lowest path for long-range travel that a search with elastic bands had found in r²SCAN, without strain and with an older build. That path keeps the vacancy within 4.7 Å of the guest. PBEsol relaxed the atoms to 0.005 eV/Å without strain, and to 0.01 at each strain of the series. The saddle, to twice those forces, came from a minimum-mode search on 2×2×2 k-points that tested its curvature and order once but not its ends, and was mostly followed by relaxations across that mode and our own Newton steps along it. r²SCAN and RPBE each moved the atoms again, without strain. Each method has its own lattice and elastic constants, and its cutoff's middle is 390 eV in PBEsol, 450 eV in r²SCAN and 390 eV in RPBE. Each relaxed cell was searched for lower electronic states of that symmetry. A strained one starts from the unstrained structure and magnetic order, so another form may come lower under strain. Dipoles come from the stress less the perfect supercell's, averaged over the defect's own symmetry.", "known_error": "This kind missed its check against measurements. The main methods missed five measured migration volumes, all small and four of them in metals, by 93% of their mean size on average, and one in its sign. PBEsol came within 15% on average of ten activation volumes of diffusion in Cu, Ag, Au and Al, but those are mostly the vacancy's formation. Five interstitials' anisotropies at rest in bcc metals came within 4% on average, though four were measured only as one range. No compound or saddle's anisotropy was checked. The k-mesh suits the barrier and the migration volume, in which its error mostly cancels, but is coarse for each state's own relaxation volume and dipole. ", "definitions": "Strain and stress are positive in tension. The conventional cell's a lies along x and its b in the plane of x and y, and tensors are listed as xx, yy, zz, yz, xz and xy. The elastic dipole is minus the formation energy's slope in the strain, with the atoms' chemical potentials fixed. The relaxation volume is that energy's slope in the pressure, where 1 Å³ is 6.24 meV/GPa. It's the crystal's change of volume at a fixed number of sites. An atom's listed neighbours are only its nearest, and may leave out bonds that are over about a tenth longer. So these volumes and the series leave out the new site that a vacancy's atom may take elsewhere, which its formation volume and enthalpy would include. The barrier is the saddle's energy over the lowest form's, which needn't lie beside it, and leaves out the defect's formation. The migration dipole is the saddle's less the mean over the lowest form's orientations, and a positive migration volume means that pressure raises the barrier. Under biaxial strain the crystal is a film on the named plane with a free face, and under uniaxial stress a bar along the named direction with free sides, both by linear elasticity.", "notes": ["In this host the slopes under biaxial strain or uniaxial stress may depend on the k-mesh. In three of eight repeats on a finer k-mesh in non-cubic metals, a single defect's slope under biaxial strain or uniaxial stress moved by 12 to 17%, while its volume held.", "Another saddle on the path lay within 0.15 eV of this one, and could become the highest under strain.", "Another form lay within 0.15 eV of the lowest, and could fall below it under strain.", "Another path's top lay within 0.15 eV of this saddle, and could come lower under strain.", "Without strain, one such path runs only along one line, or any equivalent one, and the search found none as low that spreads further."], "host_crystal": {"space_group": "Fddd", "a_b_c_Å": {"PBEsol": [4.761, 8.179, 8.499], "r²SCAN": [4.779, 8.228, 8.52], "RPBE": [4.836, 8.321, 8.611]}, "volume_per_atom_Å3": {"PBEsol": 13.79, "r²SCAN": 13.96, "RPBE": 14.44}, "bulk_modulus_GPa": {"PBEsol": 151, "r²SCAN": 147, "RPBE": 133}, "elastic_constants_in_PBEsol_GPa": {"C11": 336, "C12": 31, "C13": 87, "C22": 338, "C23": 27, "C33": 428, "C44": 76, "C55": 111, "C66": 124}}, "lowest_form": {"structure_in_PBEsol": {"point_group_within_0.04_Å": "1", "in_words": "One As has 5 Ti at 2.52 to 2.77 Å and 3 Si at 2.60 to 2.78 Å, and lies on a site of Si, which in the perfect crystal has 10 neighbours at a mean 2.65 Å. A site of Si, which in the perfect crystal has 10 neighbours at a mean 2.65 Å, is empty, with 1 As at 2.44 Å, 2 Ti at 2.50 to 2.51 Å, 4 Si at 2.50 to 2.73 Å and 3 Ti at 2.73 to 2.77 Å from its middle.", "nearest_atoms_Å": ["As 0.57 -0.29 1.04", "Si -1.74 -0.30 -3.16", "Ti -1.73 0.98 1.08", "Ti 0.60 0.99 -3.15", "Ti 1.82 -1.02 -1.02", "Ti -0.56 -1.04 3.21", "Si 1.83 0.30 3.23", "Si -0.58 -2.33 -1.05", "Si 0.61 2.40 1.08", "Si -2.88 1.68 -1.05", "Ti -2.96 -1.03 -1.04", "Si 1.77 1.71 -1.03", "Ti 3.00 1.02 1.09", "Ti -0.57 3.07 -1.04", "Ti 0.62 -3.06 1.08", "Si -1.80 -1.75 1.07"]}, "Bader_charges_and_volumes_in_PBEsol": "As -0.88 e and 19.4 Å³; the perfect host's Si -0.54 e and 15.6 Å³; the perfect host's Ti +1.08 e and 10.2 Å³", "elastic_dipole_eV": {"PBEsol": [1.1, 0.1, 0.2, -0.3, 1.9, 0.4], "r²SCAN": [1.8, 1.3, 0.9, -0.2, 2.0, 0.4], "RPBE": [1.7, 0.8, 0.6, -0.2, 1.7, 0.3]}, "relaxation_volume_Å3": {"PBEsol": 0.5, "r²SCAN": 1.5, "RPBE": 1.3}}, "saddle": {"structure_in_PBEsol": {"point_group_within_0.04_Å": "1", "in_words": "One As has 2 Ti at 2.50 to 2.51 Å, 3 Si at 2.59 to 2.73 Å and 3 Ti at 2.69 to 2.77 Å, and lies on a site of Si, which in the perfect crystal has 10 neighbours at a mean 2.65 Å. One Si lies between the sites, with 2 Si at 2.30 to 2.35 Å and 3 Ti at 2.48 to 2.50 Å. A site of Si, which in the perfect crystal has 10 neighbours at a mean 2.65 Å, is empty, with 4 Si at 2.49 to 2.69 Å, 2 Ti at 2.51 to 2.52 Å and 3 Ti at 2.76 to 2.83 Å from its middle. A site of Si, which in the perfect crystal has 10 neighbours at a mean 2.65 Å, is empty, with 4 Si at 2.47 to 2.68 Å, 2 Ti at 2.51 to 2.53 Å and 3 Ti at 2.76 to 2.84 Å from its middle.", "nearest_atoms_Å": ["As -1.82 2.08 1.51", "Si 0.66 -0.66 -0.25", "Si 0.64 0.75 1.56", "Si 0.59 -2.17 1.55", "Si 2.92 0.62 -2.73", "Ti 0.57 -0.70 -2.74", "Si -1.78 -2.01 -2.74", "Ti -0.67 1.43 -0.61", "Ti 1.82 -2.83 -0.62", "Ti -2.99 1.35 3.61", "Ti -1.76 -0.69 1.48", "Ti 2.93 -0.68 1.49", "Si -0.56 2.72 3.68", "Si -3.06 2.71 -0.69", "Si 1.76 2.63 -0.62", "Si -0.61 -4.02 -0.63", "Si 4.08 -1.35 -0.65", "Ti -4.17 3.39 1.50", "Si -1.82 4.80 1.49", "Si -2.94 -0.04 -0.65"]}, "Bader_charges_and_volumes_in_PBEsol": "As -0.87 e and 17.6 Å³; Si -0.59 e and 18.6 Å³", "elastic_dipole_eV": {"PBEsol": [4.1, 4.1, 3.4, 0.4, 1.1, -1.1], "r²SCAN": [5.5, 5.2, 4.2, 0.8, 2.2, -1.0], "RPBE": [5.0, 4.4, 3.6, 0.5, 1.4, -0.8]}, "relaxation_volume_Å3": {"PBEsol": 4.2, "r²SCAN": 5.5, "RPBE": 5.3}}, "hop": {"largest_moves_between_its_ends": "Si by (-2.3, -1.4, 0.0) Å", "barrier_eV": {"PBEsol": 0.9, "r²SCAN": 0.84, "RPBE": 0.82}, "migration_dipole_eV": {"PBEsol": [3.0, 4.1, 3.2, 0.4, 1.1, -1.1], "r²SCAN": [3.7, 3.9, 3.3, 0.8, 2.2, -1.0], "RPBE": [3.2, 3.5, 3.0, 0.5, 1.4, -0.8]}, "migration_volume_Å3": {"PBEsol": 3.7, "r²SCAN": 4.0, "RPBE": 4.0}, "slopes_of_the_barrier": {"meV_per_%_of_biaxial_strain": {"(0 0 1)": {"PBEsol": -63, "r²SCAN": -68, "RPBE": -59}}, "meV_per_%_of_strain_under_uniaxial_stress": {"[1 0 0]": {"PBEsol": -21, "r²SCAN": -29, "RPBE": -24}}}, "classical_rates_with_an_assumed_prefactor_of_1e13_per_s": {"at_400_°C": {"log10_of_hops_per_s": {"PBEsol": 6.2, "r²SCAN": 6.7, "RPBE": 6.9}, "factor_at_1_GPa_of_pressure": {"PBEsol": 0.67, "r²SCAN": 0.65, "RPBE": 0.65}, "range_of_the_methods_in_decades": 0.6}}}, "agreement_of_the_methods": "Each of the defect's volumes and slopes has 3 methods. Of the 5 that aren't close to zero, they agree on every sign, and their range is a median 24% of the largest size.", "series_in_PBEsol": {"hydrostatic_pressure": {"volume_change_%": [-1.5, 0.0, 1.5], "pressure_GPa": [2.35, 0.0, -2.19], "lowest_form": {"mean_distance_from_As_to_its_5_nearest_Ti_Å": [2.633, 2.647, 2.662], "mean_distance_from_an_empty_site_of_Si_to_its_neighbours_Å": [2.611, 2.626, 2.642]}, "saddle": {"mean_distance_from_As_to_its_5_nearest_Ti_Å": [2.627, 2.64, 2.652], "mean_distance_from_an_empty_site_of_Si_to_its_neighbours_less_any_that_has_left_its_site_Å": [2.633, 2.648, 2.663]}, "barrier_eV": [0.956, 0.902, 0.851]}, "biaxial_strain_on_(0 0 1)": {"strain_%": [-2.0, -1.0, 0.0, 1.0, 2.0], "stress_GPa": [-7.89, -3.73, 0.0, 3.33, 6.28], "volume_change_per_unit_strain": 1.73, "lowest_form": {"mean_distance_from_As_to_its_5_nearest_Ti_Å": [2.611, 2.629, 2.647, 2.665, 2.683], "mean_distance_from_an_empty_site_of_Si_to_its_neighbours_Å": [2.59, 2.608, 2.626, 2.645, 2.665]}, "saddle": {"mean_distance_from_As_to_its_5_nearest_Ti_Å": [2.604, 2.622, 2.64, 2.657, 2.675], "mean_distance_from_an_empty_site_of_Si_to_its_neighbours_less_any_that_has_left_its_site_Å": [2.615, 2.631, 2.648, 2.666, 2.684]}, "barrier_eV": [1.038, 0.967, 0.902, 0.841, 0.782]}, "uniaxial_stress_along_[1 0 0]": {"strain_%": [-1.0, 0.0, 1.0], "stress_GPa": [-3.27, 0.0, 3.06], "volume_change_per_unit_strain": 0.73, "lowest_form": {"mean_distance_from_As_to_its_5_nearest_Ti_Å": [2.638, 2.647, 2.657], "mean_distance_from_an_empty_site_of_Si_to_its_neighbours_Å": [2.618, 2.626, 2.634]}, "saddle": {"mean_distance_from_As_to_its_5_nearest_Ti_Å": [2.632, 2.64, 2.648], "mean_distance_from_an_empty_site_of_Si_to_its_neighbours_less_any_that_has_left_its_site_Å": [2.64, 2.648, 2.656]}, "barrier_eV": [0.922, 0.902, 0.88]}}, "run_times": ["PBEsol relaxation and search for lower states of the perfect supercell, in the DFT code (96 atoms): 91 s on 32 vCPUs (AMD EPYC).", "PBEsol relaxation and search for lower states, in the DFT code (95 atoms): 256 s on 32 vCPUs (AMD EPYC).", "PBEsol relaxations and searches for lower states under strain of the perfect supercell, in the DFT code, 3 runs (96 atoms): 197 to 378 s each on 32 vCPUs (AMD EPYC).", "PBEsol relaxations and searches for lower states under strain, in the DFT code, 3 runs (95 atoms): 402 to 976 s each on 32 vCPUs (AMD EPYC).", "PBEsol saddle search, in the DFT code (95 atoms): 194 s on 32 vCPUs (AMD EPYC).", "PBEsol saddle search and search for lower states, in the DFT code (95 atoms): 254 s on 32 vCPUs (AMD EPYC).", "PBEsol saddle searches and searches for lower states under strain, in the DFT code, 3 runs (95 atoms): 436 to 829 s each on 32 vCPUs (AMD EPYC, Intel Xeon).", "r²SCAN relaxation and search for lower states of the perfect supercell, in the DFT code (96 atoms): 160 s on 32 vCPUs (AMD EPYC).", "r²SCAN relaxation and search for lower states, in the DFT code (95 atoms): 417 s on 32 vCPUs (AMD EPYC).", "r²SCAN saddle search and search for lower states, in the DFT code (95 atoms): 613 s on 32 vCPUs (AMD EPYC).", "RPBE relaxation and search for lower states of the perfect supercell, in the DFT code (96 atoms): 89 s on 32 vCPUs (AMD EPYC).", "RPBE relaxation and search for lower states, in the DFT code (95 atoms): 241 s on 32 vCPUs (AMD EPYC).", "RPBE saddle search and search for lower states, in the DFT code (95 atoms): 371 s on 32 vCPUs (AMD EPYC)."]}